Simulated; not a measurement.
{"formula": "PdPuCl6", "space_group": "C2/m", "property": "magnetic ordering temperature, exchange couplings and magnons", "method": {"name": "r²SCAN+rVV10 fit to collinear orders' energies, with a classical Monte Carlo", "program": "The DFT code and UppASD 6.0.2", "known_error": "Our tests had too few crystals with such spins to give its error."}, "notes": ["These values belong to the calculated collinear order, which may well not be the real one, and another order would have others.", "The couplings are from the energies of collinear orders, with the relaxed crystal held. 16 runs were made, in cells of up to 32 atoms. The k-meshes have 24 to 60 points.", "The Curie–Weiss temperature is much rougher than an ordering temperature, and can have the wrong sign where couplings compete.", "With the same couplings, quantum spins S would have mean-field and Curie–Weiss temperatures (S + 1)/S times as large as these classical ones.", "The remaining notes are on the crystal's structure and ground state.", "A partly filled 5f shell has several states in r²SCAN, and a calculation can end in one that is up to 0.1 eV per atom above the lowest, with another gap and another ranking of the magnetic orders.", "r²SCAN puts the filled 5f levels of plutonium too high and the empty ones too low, so the real gap may be much wider than r²SCAN's, as it was by 1.5 to 2 eV in our tests of three dioxides.", "r²SCAN+rVV10 can choose the wrong magnetic order, or give one to a crystal that really has none."], "caution": "Some of these results are doubtful; see the notes after them.", "structure": {"cell": {"a": 6.635, "b": 10.45, "c": 6.66, "beta": 112.59}, "sites": [["Pd", "2a", 0, 0, 0], ["Pu", "2d", 0, 0.5, 0.5], ["Cl", "4i", 0.277, 0, 0.7313], ["Cl", "8j", 0.2117, 0.161, 0.2246]], "relaxed_in": "r²SCAN+rVV10", "starting_structure": "a calculated one from the Alexandria database"}, "values": {"neel_temperature_K": null}, "ground_state": {"method": "r²SCAN+rVV10", "program": "dft", "energy_above_hull_meV_per_atom": 55, "magnetic_order": "antiferromagnetic", "kind_of_order_is_decided_in_this_method": false}, "notes_on_the_results": {"notes": ["Because of the f moments of Pu, none of the figures below is given as a value.", "They are fitted to E = −Σ J e·e over pairs of unit vectors, so a positive J favours parallel spins. There are 5 couplings, out to 8.1 Å, which take in those of longer bonds. The fit misses the energies by 0.01 meV per spin, where those energies span 1.7 meV per spin. The spins are Pu 4.0 μB, by the orders' net moments. Spin–orbit coupling is left out, and the functional describes the f moments of Pu badly, so what follows may be far from the truth.", "The chief couplings in meV, each with the first atom's number of such neighbours and how their spins lie: Pu–Pu +0.09 (4 at 6.19 Å, parallel), +0.26 (2 at 6.63 Å, parallel), +0.16 (2 at 6.66 Å, opposed), −0.51 (2 at 7.38 Å, opposed), −0.01 (4 at 8.10 Å, opposed).", "All of one atom's couplings add up to: Pu +1.61 meV. In such a sum each counts as positive where it favours this order. In the model, parallel spins lie 0.74 meV per spin above this order, with the structure held.", "In the model this order is stable against every small turn, so no spiral, canting or other order lies lower.", "In a classical Monte Carlo (UppASD) it orders at 3.9 K, against 6.2 K in mean field. The Curie–Weiss temperature is +0.55 K for these classical spins.", "Magnons, by UppASD's linear spin-wave theory without anisotropy: their band is 1.1 meV wide, and long waves travel at 0.53 km/s in the fastest direction and 0.11 in the slowest.", "The remaining notes are on the crystal's structure and ground state.", "The ground state's moments on plutonium are the spins alone, without the orbital moments that spin–orbit coupling brings. The real moments on plutonium, and their order, may be quite different, or they may vanish.", "The magnetic order is undecided, since the lowest states are too close to rank with confidence.", "The gap depends on the order: in r²SCAN+rVV10 and on the same k-points, another state, with a net moment of 4.0 μB per formula unit, has a gap that is 0.18 eV narrower."]}, "run_times": {"this_property": ["r²SCAN+rVV10 single point, 16 runs (spin-polarised): from 38 s (16 atoms, 48 k-points) to 2.0 min (32 atoms, 3×3×3 k-mesh) on 16 vCPUs, summing to 20 min.", "UppASD, classical Heisenberg Monte Carlo temperature scan with the model's ground state and spin waves (2 spins and 14 couplings per cell, supercells of some thousands of spins): 17 s on 16 vCPUs (Intel Xeon).", "Together these used 5.4 vCPU-hours."]}}